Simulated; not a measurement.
{"formula": "K2NaCdBr5", "space_group": "Cmc2_1", "property": "band gap", "method": {"name": "HSE06, without phonons or spin–orbit coupling, but for the values that name the coupling", "program": "dft", "known_error": "In our tests on 31 oxides and halides of Zn, Cd, Ga, In, Ge, Sn or Sb, HSE06's gap was nearly always narrower than the measured one, by 0.55 eV on average."}, "notes": ["The change that spin–orbit coupling makes to the gap is from HSE06 made self-consistent with it.", "Coordinates of k are in the reciprocal axes of the conventional cell."], "structure": {"cell": {"a": 4.333, "b": 18.285, "c": 13.771}, "sites": [["K", "4a", 0, 0.1129, 0], ["K", "4a", 0, 0.1502, 0.3797], ["Na", "4a", 0, 0.2133, 0.6694], ["Cd", "4a", 0, 0.4724, 0.2442], ["Br", "4a", 0, 0.0498, 0.6367], ["Br", "4a", 0, 0.2839, 0.0304], ["Br", "4a", 0, 0.3268, 0.3128], ["Br", "4a", 0, 0.3759, 0.6905], ["Br", "4a", 0, 0.4859, 0.9244]], "relaxed_in": "r²SCAN+rVV10", "starting_structure": "a calculated one from the Alexandria database"}, "values": {"band_gap_eV": 3.93, "gap_type": "direct", "valence_top_at": "Γ", "conduction_bottom_at": "Γ", "least_direct_gap_eV": 3.93, "band_gap_with_spin_orbit_eV": 3.82, "gap_type_with_spin_orbit": "indirect, but nearly direct", "valence_top_with_spin_orbit_at": "near k = (0, 0.25, 0)", "least_direct_gap_with_spin_orbit_eV": 3.83}, "ground_state": {"method": "r²SCAN+rVV10", "program": "dft", "energy_above_hull_meV_per_atom": 26, "band_gap_eV": 3.24, "magnetic_order": "none"}, "notes_on_the_results": {"notes": ["The valence bands are as high at the zone-boundary point k = (0, 1, 0), to within 0.01 eV."]}, "run_times": {"this_property": ["HSE06 single point with band energies (18 atoms, 10 k-points, bands at 5 k-points): 66 s on 16 vCPUs (Intel Xeon).", "r²SCAN+SOC single point with band energies (18 atoms, 20 k-points, with a search for the band edges over many further k-points): 49 s on 16 vCPUs (Intel Xeon).", "HSE06+SOC single point with band energies (18 atoms, 10 k-points, bands at 2 k-points): 3.3 min on 32 vCPUs (Intel Xeon).", "r²SCAN single point, 2 runs (18 atoms): 22 s (20 k-points) and 57 s (80 k-points) on 4 vCPUs (Intel Xeon).", "r²SCAN single point with band energies (18 atoms, 20 k-points, bands at 54 k-points): 18 s on 16 vCPUs (Intel Xeon).", "r²SCAN single point with band energies (18 atoms, 20 k-points, bands at 15 k-points): 52 s on 4 vCPUs (Intel Xeon).", "Together these used 2.5 vCPU-hours."]}}